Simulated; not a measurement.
{"formula": "Ca3Ni2O6", "space_group": "I4/mmm", "property": "relaxed structure and formation energy", "method": {"name": "r²SCAN+U (U = 2.4 eV on Ni)", "program": "dft", "known_error": "On oxides and halides with a U in our tests, it missed measured formation enthalpies by 0.03 eV per atom and volumes by 1% on average. Its competing phases and elements may have used one too. Put on one zero, their energies agreed within 0.13 meV per atom in nine of ten, but about one magnetic run in fifty ended in another state."}, "notes": ["A learned potential took the relaxation's first steps, and DFT finished it. No distortion of lower symmetry was looked for, except any that an order of spins or orbitals brings, so the crystal may be unstable against one.", "The hull is built from a list of measured and predicted phases of these elements, in the same method. Most of those were relaxed by a learned potential and then loosely by DFT, which in a few left the potential's cell as it was.", "The energies of the metals with a U, and of O₂, F₂ and Cl₂, each have a shift that is fitted to measured formation enthalpies.", "The states at the Fermi level are averaged over about 0.1 eV.", "A label such as Ca1 counts that element's sites, in the structure's order.", "The formation energy is relative to fcc Ca, Ni's fitted energy and O₂'s fitted energy.", "r²SCAN+U can choose the wrong magnetic order, or give one to a crystal that really has none."], "caution": "Some of these results are doubtful; see the notes after them.", "structure": {"cell": {"a": 3.702, "c": 18.864}, "sites": [["Ca", "2a", 0, 0, 0], ["Ca", "4e", 0, 0, 0.1817], ["Ni", "4e", 0, 0, 0.4014], ["O", "4e", 0, 0, 0.3008], ["O", "8g", 0, 0.5, 0.0826]], "relaxed_in": "r²SCAN+U (U = 2.4 eV on Ni)", "before_relaxation": {"source": "a guess, made by putting other elements into a known structure and scaling its cell", "space_group": "I4/mmm", "cell": {"a": 3.762, "c": 19.085}, "sites": [["Ca", "2a", 0, 0, 0], ["Ca", "4e", 0, 0, 0.1809], ["Ni", "4e", 0, 0, 0.3989], ["O", "4e", 0, 0, 0.303], ["O", "8g", 0, 0.5, 0.0847]]}}, "values": {"formation_energy_eV_per_atom": -2.187, "energy_above_hull_meV_per_atom": 98, "band_gap_eV": 0.0, "states_at_fermi_level_per_eV_per_atom": 0.18, "unenhanced_sommerfeld_coefficient_mJ_per_K2_per_mol_of_atoms": 0.43, "density_g_per_cm3": 4.29, "volume_Å3_per_atom": 11.75, "magnetic_order": "antiferromagnetic", "kind_of_order_is_decided_in_this_method": true, "net_moment_μB_per_formula_unit": 0.0, "dimensions_of_bonding": 3, "is_polar": false, "nearest_neighbours_Å": {"Ni–O": 1.88, "Ca–O": 2.25}, "neighbours": {"Ca1": "8 O at 2.42 Å [CaO₈ cube]", "Ca2": "9 O (1 at 2.25, 4 at 2.63 and 4 at 2.64 Å)", "Ni": "5 O (4 at 1.88 and 1 at 1.90 Å) [NiO₅ square pyramid]", "O1": "1 Ni at 1.90 Å and 5 Ca (1 at 2.25 and 4 at 2.64 Å)", "O2": "2 Ni at 1.88 Å (162° apart) and 4 Ca (2 at 2.42 and 2 at 2.63 Å)"}, "shortest_distances_of_other_pairs_Å": {"Ca–Ni": 3.05, "Ca–Ca": 3.43, "Ni–Ni": 3.7}, "lowest_mixture_of_other_formulas": [{"formula": "Ca4NiO6", "space_group": "R-3c", "share_of_atoms": 0.727, "formation_energy_eV_per_atom": -2.644, "structure_is_by_analogy": true}, {"formula": "Ni7O8", "space_group": "Fm-3m", "share_of_atoms": 0.248, "formation_energy_eV_per_atom": -1.166, "structure_is_from": "our own calculations"}, {"formula": "CaO2", "space_group": "C2/c", "share_of_atoms": 0.025, "formation_energy_eV_per_atom": -2.259, "structure_is_from": "OQMD"}], "energy_above_that_mixture_meV_per_atom": 81}, "notes_on_the_results": {"notes": ["The crystal lies 98 meV per atom above another structure of this formula, one built by analogy in space group R-3c. That structure has a formation energy of −2.285 eV per atom and 11.2 Å³ per atom, and is listed with 22 atoms in its primitive cell. On its own mesh of k-points, that structure's gap is 1.7 eV in r²SCAN+U (a full calculation may find another magnetic order, and a gap that differs by about 1 eV).", "The Ni ions lie on a symmetry axis and, by a rough count from the net moment, may have their d level partly filled, and no run started from a Jahn–Teller distortion that alternates from ion to ion. So r²SCAN+U could have missed a gap that needs such a distortion, or an order of the orbitals or charges.", "Occupations of the d shells' natural orbitals, out of 1 for each spin, with U = 2.4 eV on Ni: Ni, majority 1.00, 0.98 × 2, 0.95, 0.73 and minority 1.00, 0.99 × 2, 0.30, 0.29.", "The electrons with a U may settle in several states, and this is the lowest that a search found in this cell.", "It has no gap, as the valence and conduction bands overlap, by at least 0.34 eV.", "The crystal comes out as a metal with its U, which suits insulators: a U favours moments, and an order of charges or orbitals that would open a gap can be missed."]}, "run_times": {"relaxation_and_ground_state": ["The learned potential PET-OMat, first guess at the structure, which DFT may not use (11 atoms): 10 s on 4 vCPUs (AMD EPYC).", "r²SCAN+U single point, 13 runs: from 8 s (11 atoms, 243 k-points, light settings) to 22 s (11 atoms, 576 k-points, spin-polarised, light settings) on 4 vCPUs (AMD EPYC), summing to 2.9 min.", "r²SCAN+U single point, 8 runs (spin-polarised): from 10 s (22 atoms, 100 k-points, light settings) to 41 s (44 atoms, 144 k-points, light settings) on 16 vCPUs (AMD EPYC), summing to 2.1 min.", "r²SCAN+U search for the lowest filling of the orbitals, 3 runs (spin-polarised, light settings): from 8 s (11 atoms, 25 k-points) to 17 s (22 atoms, 16 k-points) on 4 vCPUs (AMD EPYC), summing to 34 s.", "r²SCAN+U relaxation, 2 runs (spin-polarised): 13 s (11 atoms, 288 k-points, 6 steps) and 21 s (22 atoms, 144 k-points, 5 steps) on 16 vCPUs (AMD EPYC).", "r²SCAN+U single point with band energies, 4 runs (22 atoms, 392 k-points, spin-polarised): from 18 s (bands at 18 k-points) to 81 s (bands at 306 k-points) on 16 vCPUs (AMD EPYC), summing to 2.6 min.", "Together these used 1.7 vCPU-hours."]}}